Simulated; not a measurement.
{"material": "amorphous SiO₂/largely crystalline HfO₂ with an oxide layer of 75% Ge and 25% In", "family": "dipole layers between amorphous silica and largely crystalline hafnia", "design": {"dopant": "In", "codopant": "Ge", "share": 75}, "added_cations_1e14_per_cm2": {"Ge": 5.44, "In": 1.81}, "method": "Learned potentials made this structure. NEP89 quenched the two films, and PET-MAD relaxed them, and then, with every mass set to 25 u, melted the middle of the stack at 5000 K, held it at 3200 K for 4.5 ps, cooled it to 1400 K in 9 ps and then to 100 K, and relaxed it. r²SCAN at 500 eV (PAW, Γ point, dipole correction) then relaxed it for up to 12 steps, towards 0.12 eV/Å. Atoms tagged 0 stayed where the potentials put them, and those tagged 2 moved as one body. The undoped stacks' and crystalline oxides' values were calculated beforehand in the DFT code, with the same PAW files. A threshold shift is the vacuum step of a blank, which is the same stack with a layer of HfO₂, less this stack's.", "check_against_measurements": "This method missed its check: for six elements, differences between mean shifts were 0.32 V off, where 0.25 was allowed and predicting no change gives 0.44. That supports a large change's direction, and not its size. The other quantities are unchecked. No measured shift was compared for Ge. No measured shift was compared for In.", "limits": "There is no silicon channel, gate metal or fixed charge, and the layer was put at the interface by hand. The potentials have no explicit long-range electrostatics. PET-MAD's energies favour large dipoles more than r²SCAN's do, so it probably exaggerates differences between layers. The slab's free faces can set its gap. The melt's height is fixed by an assumed volume for each oxide, which the added thickness mostly repeats.", "note": "This is one small glass. Its step scatters from glass to glass by 0.6 to 1.2 V, depending on the layer, so only the mean of many is a prediction. A state's shares are as the DFT code divides it among the atoms, and another division would give other shares.", "zero_of_the_shifts": "The blank only adds HfO₂ to HfO₂, which should shift nothing, yet its vacuum step lies 0.26 ± 0.05 V from that of the stack with no layer, for an unknown cause. So the zero of these shifts is unsure by about that much, and those from the blank were mostly more negative than the measured ones. This layer's mean shift is negative from the blank and positive from the stack with no layer, so the calculation doesn't show which way it moves a threshold.", "threshold_shift_of_all_cells_V": {"mean": -0.107, "standard_error": 0.071, "cells": 124, "mean_from_the_stack_with_no_layer": 0.168}, "r2SCAN": {"vacuum_step_hafnia_less_silica_eV": -1.988, "slab_gap_eV": 3.424, "highest_filled_state_shares": {"O": 0.96, "Si": 0.02, "Hf": 0.01, "Ge": 0.01, "In": 0.01}, "lowest_empty_state_shares": {"O": 0.57, "Si": 0.01, "Hf": 0.05, "Ge": 0.14, "In": 0.23}, "threshold_shift_V": 0.38, "largest_force_left_eV_per_angstrom": 0.065, "dopants": {"Ge": {"effective_coordination_number": 3.91, "oxygen_bond_angstrom": 1.757, "share_of_its_oxygens_on_Si": 0.25, "share_of_its_oxygens_on_Hf": 0.4}, "In": {"effective_coordination_number": 4.3, "oxygen_bond_angstrom": 2.109, "share_of_its_oxygens_on_Si": 0.29, "share_of_its_oxygens_on_Hf": 0.29}}, "Si_O_Si_bridges": 44, "oxygens_on_one_Si": 8, "O_O_bonds": 0}, "structure_from_the_learned_potentials": {"cell_angstrom": [10.5, 10.5, 29.0], "elements": "O O O Si O Si O Si O O O Si Si O Si O Si O O Si O O O Si Si O O O Si Si O Si O Si O Si O Si O Si O O Si O Si O O O O Si O O O O O O O O O O Si O Si O Si O O O O O Si O Hf Hf O Hf O O O O O O Hf O Hf Hf O Hf O Hf O O O O O Hf Hf Hf O O Hf O Hf O O O O Hf Hf O O O Hf O O O Hf O O Hf O O O Hf O O O O O O Hf O Hf O O O Hf O O Hf O O Hf O Ge In O Ge O In Ge O O O O O O O O O Ge O O O Ge O Ge", "tags": "11101001101000111110100100000011100101010110010010110101001111001000111022211212212212111122111211121212112121212212112221222121211121221212122111111111111111111111111", "positions_angstrom": [[2.402, 6.229, 9.941], [3.06, 2.182, 12.745], [4.706, 0.112, 9.793], [3.048, 6.274, 8.451], [5.483, 5.893, 10.028], [3.704, 4.766, 5.985], [3.866, 1.414, 7.496], [2.985, 0.967, 13.82], [8.481, 8.278, 11.488], [5.513, 8.206, 5.371], [0.116, 5.676, 14.795], [8.765, 9.824, 6.303], [5.03, 0.634, 8.313], [2.208, 0.648, 5.547], [1.731, 7.545, 10.667], [4.394, 0.902, 14.597], [5.605, 7.15, 9.006], [7.2, 10.382, 10.706], [8.615, 1.766, 9.789], [8.962, 6.721, 6.495], [4.887, 6.702, 12.658], [8.94, 5.704, 7.774], [10.147, 10.12, 5.459], [9.543, 7.193, 12.063], [7.987, 1.631, 8.29], [7.657, 6.452, 5.524], [0.04, 3.918, 8.932], [5.44, 9.821, 7.421], [5.764, 9.775, 5.814], [8.961, 4.293, 8.571], [2.61, 10.174, 12.916], [5.761, 9.672, 10.621], [1.021, 1.239, 9.317], [3.611, 1.467, 5.895], [2.461, 5.691, 5.382], [5.22, 5.524, 11.611], [8.666, 0.412, 7.493], [9.081, 1.915, 11.36], [1.766, 6.825, 7.629], [0.777, 10.108, 9.145], [6.324, 6.992, 7.568], [8.175, 4.526, 9.972], [2.791, 3.566, 12.002], [6.371, 1.542, 8.363], [6.106, 6.777, 5.963], [9.252, 0.425, 11.972], [8.414, 3.063, 7.641], [5.112, 5.533, 5.559], [1.734, 9.013, 9.921], [1.471, 6.856, 6.02], [6.221, 8.356, 9.817], [9.769, 9.731, 9.69], [4.819, 0.511, 5.219], [1.917, 4.448, 13.098], [8.879, 8.308, 6.9], [4.147, 4.346, 11.707], [3.632, 4.993, 7.606], [3.628, 3.132, 5.573], [0.222, 7.106, 10.979], [0.012, 2.635, 11.293], [8.703, 9.779, 10.936], [6.586, 4.88, 12.119], [1.202, 9.896, 5.965], [1.726, 8.403, 5.486], [8.04, 4.528, 11.603], [1.096, 9.805, 7.57], [4.09, 7.516, 8.649], [7.354, 10.024, 5.487], [8.198, 2.998, 12.161], [2.205, 3.375, 10.483], [0.816, 2.785, 9.898], [10.402, 6.494, 5.753], [4.152, 9.408, 23.347], [9.408, 9.403, 23.359], [5.298, 0.655, 23.781], [3.013, 9.136, 19.666], [1.593, 4.16, 19.976], [0.372, 2.403, 21.963], [5.631, 8.073, 16.452], [5.624, 5.907, 21.962], [5.294, 4.158, 23.776], [9.034, 7.591, 16.228], [4.148, 5.904, 23.347], [8.154, 2.403, 21.776], [6.08, 0.734, 18.388], [1.489, 0.655, 22.245], [1.217, 8.046, 15.828], [0.381, 1.516, 16.168], [9.072, 4.678, 16.867], [8.399, 5.998, 19.726], [0.375, 9.405, 21.964], [8.15, 5.907, 21.776], [1.59, 2.394, 18.057], [9.496, 4.233, 19.59], [6.654, 1.083, 16.508], [1.484, 7.654, 22.241], [5.64, 4.08, 18.626], [2.854, 2.453, 19.587], [7.014, 7.734, 20.109], [2.858, 0.66, 23.72], [7.978, 2.684, 16.519], [0.051, 7.649, 23.774], [3.051, 5.976, 19.618], [5.294, 7.655, 23.778], [4.057, 4.17, 19.892], [7.26, 6.351, 18.024], [8.112, 0.655, 23.738], [5.598, 7.707, 18.42], [4.149, 2.404, 23.349], [3.13, 8.03, 17.807], [2.897, 5.902, 21.758], [9.567, 7.583, 19.54], [1.486, 4.153, 22.242], [2.903, 9.416, 21.759], [1.659, 5.798, 17.897], [5.629, 9.408, 21.968], [8.789, 2.184, 19.758], [4.664, 5.859, 18.179], [2.855, 4.156, 23.715], [9.406, 2.401, 23.359], [0.369, 5.902, 21.959], [6.846, 4.505, 20.131], [8.109, 7.656, 23.732], [6.74, 4.156, 22.258], [0.051, 4.152, 23.777], [4.836, 9.723, 18.753], [2.902, 2.403, 21.758], [9.617, 2.358, 17.78], [2.855, 7.657, 23.71], [7.132, 0.594, 20.125], [8.626, 9.296, 19.764], [4.117, 8.505, 14.44], [9.404, 5.901, 23.358], [4.306, 7.565, 20.072], [8.108, 4.154, 23.732], [8.158, 9.413, 21.777], [0.455, 4.083, 18.066], [0.056, 0.652, 23.779], [1.757, 7.639, 20.153], [6.744, 0.656, 22.262], [7.145, 6.095, 14.865], [5.628, 2.405, 21.968], [6.739, 7.656, 22.259], [10.0, 7.93, 13.446], [3.625, 8.768, 12.78], [5.228, 6.773, 14.712], [9.916, 10.268, 16.568], [10.324, 7.355, 15.029], [7.231, 2.536, 18.53], [5.582, 9.933, 15.233], [2.294, 6.998, 16.705], [2.279, 0.542, 20.031], [9.314, 2.165, 15.197], [9.724, 0.47, 19.816], [7.592, 9.436, 17.958], [1.768, 1.144, 14.877], [7.557, 9.543, 14.908], [1.178, 3.633, 16.009], [4.639, 2.156, 18.551], [2.957, 5.887, 15.428], [7.685, 5.669, 16.432], [5.11, 9.369, 12.043], [9.0, 5.683, 12.222], [2.51, 7.66, 12.07], [8.469, 9.329, 16.341], [6.527, 4.184, 16.648], [1.604, 4.773, 14.766]]}, "structure_after_r2SCAN": {"cell_angstrom": [10.5, 10.5, 29.0], "elements": "O O O Si O Si O Si O O O Si Si O Si O Si O O Si O O O Si Si O O O Si Si O Si O Si O Si O Si O Si O O Si O Si O O O O Si O O O O O O O O O O Si O Si O Si O O O O O Si O Hf Hf O Hf O O O O O O Hf O Hf Hf O Hf O Hf O O O O O Hf Hf Hf O O Hf O Hf O O O O Hf Hf O O O Hf O O O Hf O O Hf O O O Hf O O O O O O Hf O Hf O O O Hf O O Hf O O Hf O Ge In O Ge O In Ge O O O O O O O O O Ge O O O Ge O Ge", "tags": "11101001101000111110100100000011100101010110010010110101001111001000111022211212212212111122111211121212112121212212112221222121211121221212122111111111111111111111111", "positions_angstrom": [[2.417, 6.205, 9.936], [3.134, 2.184, 12.619], [4.725, 0.102, 9.8], [3.048, 6.274, 8.451], [5.538, 5.871, 9.968], [3.704, 4.766, 5.985], [3.866, 1.414, 7.496], [3.08, 0.931, 13.639], [8.507, 8.311, 11.493], [5.513, 8.206, 5.371], [0.218, 5.642, 14.686], [8.765, 9.824, 6.303], [5.03, 0.634, 8.313], [2.208, 0.648, 5.547], [1.753, 7.54, 10.633], [4.474, 0.874, 14.442], [5.61, 7.157, 8.99], [7.243, 10.392, 10.648], [8.637, 1.788, 9.786], [8.962, 6.721, 6.495], [4.931, 6.72, 12.547], [8.94, 5.704, 7.774], [10.147, 10.12, 5.459], [9.588, 7.224, 12.011], [7.987, 1.631, 8.29], [7.657, 6.452, 5.524], [0.04, 3.918, 8.932], [5.44, 9.821, 7.421], [5.764, 9.775, 5.814], [8.961, 4.293, 8.571], [2.73, 10.162, 12.701], [5.81, 9.677, 10.605], [1.058, 1.237, 9.264], [3.611, 1.467, 5.895], [2.461, 5.691, 5.382], [5.268, 5.511, 11.537], [8.666, 0.412, 7.493], [9.137, 1.935, 11.346], [1.766, 6.825, 7.629], [0.817, 10.108, 9.139], [6.324, 6.992, 7.568], [8.189, 4.548, 9.971], [2.84, 3.553, 11.866], [6.371, 1.542, 8.363], [6.106, 6.777, 5.963], [9.258, 0.45, 11.978], [8.414, 3.063, 7.641], [5.112, 5.533, 5.559], [1.784, 9.012, 9.902], [1.471, 6.856, 6.02], [6.232, 8.351, 9.81], [9.819, 9.753, 9.706], [4.819, 0.511, 5.219], [1.918, 4.42, 12.923], [8.879, 8.308, 6.9], [4.196, 4.342, 11.621], [3.632, 4.993, 7.606], [3.628, 3.132, 5.573], [0.23, 7.119, 10.895], [0.095, 2.596, 11.261], [8.74, 9.806, 10.93], [6.613, 4.865, 12.098], [1.202, 9.896, 5.965], [1.726, 8.403, 5.486], [8.082, 4.557, 11.595], [1.096, 9.805, 7.57], [4.09, 7.516, 8.649], [7.354, 10.024, 5.487], [8.297, 3.043, 12.157], [2.258, 3.365, 10.356], [0.847, 2.774, 9.839], [10.402, 6.494, 5.753], [4.286, 9.269, 23.143], [9.543, 9.264, 23.155], [5.432, 0.516, 23.577], [3.141, 9.006, 19.474], [1.719, 4.019, 19.777], [0.506, 2.264, 21.758], [5.778, 8.016, 16.287], [5.758, 5.768, 21.758], [5.429, 4.019, 23.572], [9.115, 7.491, 16.083], [4.282, 5.765, 23.142], [8.288, 2.264, 21.572], [6.193, 0.585, 18.181], [1.624, 0.516, 22.04], [1.336, 7.981, 15.746], [0.451, 1.39, 15.95], [9.155, 4.544, 16.677], [8.522, 5.864, 19.522], [0.509, 9.266, 21.76], [8.284, 5.768, 21.571], [1.709, 2.262, 17.85], [9.614, 4.102, 19.381], [6.752, 0.949, 16.298], [1.618, 7.515, 22.036], [5.748, 3.93, 18.432], [2.974, 2.312, 19.376], [7.14, 7.607, 19.914], [2.992, 0.521, 23.515], [8.076, 2.573, 16.308], [0.186, 7.51, 23.57], [3.181, 5.84, 19.423], [5.428, 7.516, 23.573], [4.183, 4.028, 19.702], [7.362, 6.22, 17.839], [8.247, 0.516, 23.533], [5.704, 7.576, 18.234], [4.283, 2.265, 23.145], [3.302, 7.876, 17.634], [3.031, 5.762, 21.553], [9.68, 7.452, 19.354], [1.62, 4.014, 22.038], [3.037, 9.277, 21.555], [1.776, 5.665, 17.71], [5.764, 9.269, 21.763], [8.886, 2.063, 19.54], [4.78, 5.72, 17.993], [2.989, 4.017, 23.511], [9.54, 2.262, 23.154], [0.503, 5.763, 21.754], [6.975, 4.348, 19.926], [8.243, 7.516, 23.528], [6.874, 4.016, 22.054], [0.185, 4.013, 23.572], [4.951, 9.594, 18.6], [3.036, 2.264, 21.554], [9.724, 2.227, 17.567], [2.989, 7.518, 23.505], [7.245, 0.469, 19.925], [8.745, 9.166, 19.559], [4.142, 8.457, 14.367], [9.538, 5.762, 23.154], [4.43, 7.426, 19.899], [8.242, 4.015, 23.528], [8.292, 9.274, 21.572], [0.581, 3.943, 17.865], [0.19, 0.513, 23.575], [1.887, 7.499, 19.948], [6.878, 0.517, 22.057], [7.216, 6.015, 14.702], [5.763, 2.266, 21.764], [6.873, 7.517, 22.055], [10.147, 7.948, 13.362], [3.696, 8.715, 12.691], [5.307, 6.733, 14.592], [9.994, 10.138, 16.31], [10.444, 7.32, 14.926], [7.329, 2.395, 18.31], [5.693, 9.892, 14.978], [2.414, 6.878, 16.541], [2.385, 0.41, 19.839], [9.398, 2.06, 14.979], [9.826, 0.349, 19.61], [7.706, 9.348, 17.765], [1.854, 1.046, 14.688], [7.644, 9.407, 14.668], [1.256, 3.535, 15.82], [4.75, 2.007, 18.36], [3.062, 5.776, 15.259], [7.772, 5.542, 16.243], [5.228, 9.36, 12.061], [9.023, 5.728, 12.207], [2.527, 7.625, 12.041], [8.528, 9.219, 16.124], [6.612, 4.064, 16.445], [1.673, 4.701, 14.602]]}, "run_times": ["melt and quench of 2 cells with the learned potential PET-MAD, 64 runs (167 atoms): 2,345 to 8,513 s each on 4 vCPUs (AMD EPYC, Intel Xeon).", "r²SCAN relaxation, 126 runs (167 atoms): 116 to 744 s each on 16 vCPUs (AMD EPYC, Intel Xeon).", "HSE06 single point, 4 runs (167 atoms): 436 to 985 s each on 16 vCPUs (AMD EPYC, Intel Xeon).", "r²SCAN relaxation (167 atoms): 988 s on 16 vCPUs (Intel Xeon)."]}